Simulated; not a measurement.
{"formula": "SrAg2SnSe2S2", "space_group": "C2", "property": "Pockels effect", "method": {"name": "r²SCAN perturbation theory for χ⁽²⁾, the Raman tensors and the Born charges, and r²SCAN+rVV10 finite displacements for the vibrations at Γ, in a clamped cell at 0 K and at low optical frequency", "program": "The DFT code, with our own scripts for combining those by Veithen, Gonze and Ghosez's formula", "known_error": "In our tests on three crystals whose gaps in r²SCAN are under 1.5 eV, CdSe's r was 0.9 times the measured one, GaAs's 1.4 times, and CuCl's had the wrong sign."}, "notes": ["r is in Voigt's notation, with x along a, y along b and z normal to both. Symmetry gives the entries that aren't listed, and all change sign in the inverted crystal.", "Each largest value is over all polarisations of the light and directions of the field. The field's sense, which isn't given, is the one that makes r positive, and its parts' signs follow that.", "A field E changes the refractive index n by −n³rE/2.", "The electrons' and the ions' parts are given for the six largest entries only.", "Where a cation has a lone pair, as Pb, Bi and Sn can, r²SCAN can greatly overstate the polar distortion, as it did in PbTiO₃ and Sn₂P₂S₆.", "The values leave out spin–orbit coupling.", "The remaining notes are on the crystal's structure and ground state.", "r²SCAN+rVV10 puts Cu's and Ag's filled d levels too high, so such a compound's gap is typically 0.6 to 1.1 eV too narrow, and can close."], "values": {"largest_r_pm_per_V": 4.31, "largest_n3r_pm_per_V": 82.8, "largest_n3r_over_the_permittivity_along_the_field_pm_per_V": 5.32, "of_the_largest_r": {"light_polarised": "at θ = 39° from z and φ = 91° from x", "field": "at θ = 34° from z and φ = 98° from x", "electrons_part_pm_per_V": 1.23, "ions_part_pm_per_V": 3.08, "clamped_permittivity_along_the_field": 16.8, "vibrations_that_give_most": [{"frequency_cm-1": 83, "part_pm_per_V": 1.11, "kinetic_energy": "71% on Ag and 18% on Se"}, {"frequency_cm-1": 217, "part_pm_per_V": -1.08, "kinetic_energy": "68% on Se, 21% on Sn and 10% on S"}, {"frequency_cm-1": 57, "part_pm_per_V": 0.91, "kinetic_energy": "54% on Ag, 20% on Sr, 13% on Se and 12% on Sn"}]}, "of_the_largest_n3r_over_the_permittivity": {"light_polarised": "at θ = 45° from z and φ = 106° from x", "field": "at θ = 42° from z and φ = 48° from x", "refractive_index": 2.709, "r_pm_per_V": 3.75, "electrons_part_pm_per_V": 1.07, "ions_part_pm_per_V": 2.68, "clamped_permittivity_along_the_field": 14.0, "vibrations_that_give_most": [{"frequency_cm-1": 144, "part_pm_per_V": 1.18, "kinetic_energy": "55% on S, 18% on Sn and 18% on Se"}, {"frequency_cm-1": 217, "part_pm_per_V": -1.01, "kinetic_energy": "68% on Se, 21% on Sn and 10% on S"}]}, "r_pm_per_V": {"r43": 3.66, "r32": 3.35, "r12": -2.67, "r61": -2.15, "r22": 0.9, "r41": -0.38, "r63": -0.18, "r52": -0.14}, "electrons_parts_pm_per_V": {"r43": 0.91, "r32": 1.04, "r12": -0.83, "r61": -0.68, "r22": 0.63, "r41": -0.12}, "ions_parts_pm_per_V": {"r43": 2.75, "r32": 2.31, "r12": -1.84, "r61": -1.48, "r22": 0.27, "r41": -0.26}, "refractive_indices_for_light_polarised": {"at θ = 53° from z and φ = 0° from x": 2.439, "at θ = 37° from z and φ = 180° from x": 2.684, "along b": 2.788}}, "structure": {"cell": {"a": 10.641, "b": 7.027, "c": 7.218, "beta": 132.26}, "sites": [["Ag", "4c", 0.1878, 0, 0.6705], ["Sr", "2a", 0, -0.0101, 0], ["Sn", "2b", 0, 0.5036, 0.5], ["Se", "4c", 0.1782, 0.2902, 0.8809], ["S", "4c", 0.1791, 0.6978, 0.485]], "relaxed_in": "r²SCAN+rVV10", "starting_structure": "a calculated one from the Open Quantum Materials Database"}, "ground_state": {"method": "r²SCAN+rVV10", "program": "dft", "energy_above_hull_meV_per_atom": 25, "magnetic_order": "none"}, "notes_on_the_results": {"notes": ["The electrons' response keeps r²SCAN's own gap, which is about 0.4 eV on its k-mesh, though a mesh can miss the band edges. The cell is clamped, as above its acoustic resonances, so the part that a piezoelectric strain adds is left out.", "The product n³r is largest for about the same light and field as r."]}, "run_times": {"this_property": ["r²SCAN DFPT Raman tensors and χ⁽²⁾ with their ground state (8 atoms, 4×4×4 k-mesh, 448-point k-mesh for the density and further k-points of its own for the field's response): 11 min on 16 vCPUs (AMD EPYC).", "r²SCAN+rVV10 finite-difference Γ-point phonons with their ground state (8 atoms, 108 k-points): 96 s on 16 vCPUs (AMD EPYC).", "r²SCAN DFPT permittivity and Born charges with their ground state (8 atoms, 108 k-points, further k-points of its own for the field's response): 50 s on 16 vCPUs (AMD EPYC).", "Together these used 3.7 vCPU-hours."]}}